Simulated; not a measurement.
{"formula": "Ni15IrZn4", "space_group": "P4/mmm", "property": "relaxed structure and formation energy", "method": {"name": "r²SCAN", "program": "dft", "known_error": "On magnetic metals in our tests, it missed measured formation enthalpies by 0.08 eV per atom and volumes by 2% on average. Its competing phases and elements may have used any of our builds. Put on one zero, their energies agreed within 0.13 meV per atom in nine of ten, but about one magnetic run in fifty ended in another state."}, "notes": ["A learned potential took the relaxation's first steps, and DFT finished it. No distortion of lower symmetry was looked for, except any that an order of spins or orbitals brings, so the crystal may be unstable against one.", "The values with spin–orbit coupling rest on a further run, with no atom moved and the spins started along c. All the others leave it out.", "The hull is built from a list of measured and predicted phases of these elements, in the same method. Most of those were relaxed by a learned potential and then loosely by DFT, which in a few left the potential's cell as it was.", "In our tests the cohesive energies of 22 transition metals missed by 0.4 eV per atom on average, and a compound carries its elements' errors in proportion.", "The states at the Fermi level are averaged over about 0.1 eV.", "A label such as Ni1 counts that element's sites, in the structure's order.", "The formation energy is relative to ferromagnetic fcc Ni, fcc Ir and hcp Zn.", "Our list of phases has no other structure of this formula, so none was compared.", "The magnetic orders were compared without spin–orbit coupling, which is strong on Ir, and can change which is lowest.", "r²SCAN can give a metal moments that are too large, or that the real one lacks, and can choose the wrong order."], "structure": {"cell": {"a": 3.558, "c": 17.579}, "sites": [["Ni", "1a", 0, 0, 0], ["Ni", "2e", 0, 0.5, 0.5], ["Ni", "2g", 0, 0, 0.2015], ["Ni", "2g", 0, 0, 0.4006], ["Ni", "4i", 0, 0.5, 0.1019], ["Ni", "4i", 0, 0.5, 0.3014], ["Ir", "1c", 0.5, 0.5, 0], ["Zn", "2h", 0.5, 0.5, 0.2033], ["Zn", "2h", 0.5, 0.5, 0.4008]], "relaxed_in": "r²SCAN", "before_relaxation": {"source": "a calculated one from the Alexandria database", "space_group": "P4/mmm", "cell": {"a": 3.592, "c": 17.888}, "sites": [["Ni", "1a", 0, 0, 0], ["Ni", "2e", 0, 0.5, 0.5], ["Ni", "2g", 0, 0, 0.2009], ["Ni", "2g", 0, 0, 0.4004], ["Ni", "4i", 0, 0.5, 0.101], ["Ni", "4i", 0, 0.5, 0.3009], ["Ir", "1c", 0.5, 0.5, 0], ["Zn", "2h", 0.5, 0.5, 0.2024], ["Zn", "2h", 0.5, 0.5, 0.4006]]}}, "values": {"formation_energy_eV_per_atom": -0.088, "energy_above_hull_meV_per_atom": 15, "cohesive_energy_eV_per_atom": 4.23, "band_gap_eV": 0.0, "states_at_fermi_level_per_eV_per_atom": 0.7, "unenhanced_sommerfeld_coefficient_mJ_per_K2_per_mol_of_atoms": 1.64, "density_g_per_cm3": 9.96, "volume_Å3_per_atom": 11.13, "magnetic_order": "ferromagnetic", "kind_of_order_is_decided_in_this_method": true, "net_moment_μB_per_formula_unit": 8.26, "formation_energy_with_spin_orbit_eV_per_atom": -0.09, "band_gap_with_spin_orbit_eV": 0.0, "states_at_fermi_level_with_spin_orbit_per_eV_per_atom": 0.71, "dimensions_of_bonding": 3, "is_polar": false, "nearest_neighbours_Å": {"Ni–Zn": 2.48, "Ni–Ni": 2.49, "Ni–Ir": 2.52}, "neighbours": {"Ni1": "4 Ir at 2.52 Å and 8 Ni at 2.52 Å [cuboctahedron]", "Ni2 and Ni6": "4 Zn at 2.48 to 2.49 Å and 8 Ni at 2.49 to 2.52 Å [cuboctahedron]", "Ni3 and Ni4": "8 Ni at 2.49 to 2.50 Å and 4 Zn at 2.52 Å [cuboctahedron]", "Ni5": "8 Ni (2 at 2.50 and 6 at 2.52 Å), 2 Zn at 2.52 Å and 2 Ir at 2.52 Å [cuboctahedron]", "Ir": "12 Ni at 2.52 Å [cuboctahedron]", "Zn1 and Zn2": "12 Ni at 2.48 to 2.52 Å [cuboctahedron]"}, "shortest_distances_of_other_pairs_Å": {"Zn–Zn": 3.47, "Ir–Ir": 3.56, "Ir–Zn": 3.57}, "lowest_mixture_of_other_formulas": [{"formula": "Ni", "share_of_atoms": 0.5}, {"formula": "NiZn", "space_group": "P4/mmm", "share_of_atoms": 0.4, "formation_energy_eV_per_atom": -0.254, "structure_is_from": "the Materials Project"}, {"formula": "NiIr", "space_group": "I4_1/amd", "share_of_atoms": 0.1, "formation_energy_eV_per_atom": -0.021, "structure_is_from": "Alexandria"}], "energy_above_that_mixture_meV_per_atom": 15}, "run_times": {"relaxation_and_ground_state": ["The learned potential PET-OMat, first guess at the structure, which DFT may not use (20 atoms): 8 s on 4 vCPUs (Intel Xeon).", "r²SCAN single point, 2 runs (20 atoms): 30 s (256 k-points, light settings) and 33 s (50 k-points, spin-polarised) on 4 vCPUs (Intel Xeon).", "r²SCAN single point, 51 runs (spin-polarised): from 10 s (20 atoms, 256 k-points, light settings) to 7.5 min (40 atoms, 128 k-points, light settings) on 16 vCPUs, summing to 64 min.", "r²SCAN relaxation, 3 runs (20 atoms, spin-polarised): from 35 s (256 k-points, 5 steps) to 59 s (1,014 k-points, 4 steps) on 16 vCPUs, summing to 2.4 min.", "r²SCAN single point with band energies (20 atoms, 1,014 k-points, bands at 123 k-points, spin-polarised): 45 s on 16 vCPUs (AMD EPYC).", "r²SCAN single point with density of states (20 atoms, 98 k-points, 784-point k-mesh for the density of states, spin-polarised): 17 s on 16 vCPUs (AMD EPYC).", "r²SCAN+SOC single point with density of states (20 atoms, 98 k-points, 784-point k-mesh for the density of states): 1.8 min on 16 vCPUs (Intel Xeon).", "Together these used 19 vCPU-hours."]}}